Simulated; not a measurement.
{"property": "core-level binding energies and their shifts (XPS)", "surface": "bare C54-TiSi₂(001)", "species": "InMe3 (trimethylindium), after a reaction on the surface. It is split into C2H6In (bonded to the surface's Si and Ti) and CH3 (bonded to the surface's Si). Within the adsorbate 1 In–C bond opened. Within the slab 4 Si–Si bonds opened and 3 Si–Si bonds formed.", "structure_from": "r²SCAN+rVV10 in our DFT code relaxed it, after a search with a learned potential. That search was for the whole adsorbate and met this product on the way, so other products may lie lower, and the barrier to it wasn't calculated. In that functional it lies at -2.43 eV from the clean slab and the free adsorbate.", "series": ["Core levels of the products of the adsorption of the compounds MMe3 on bare C54-TiSi₂(001), changing the central atom M", "Core levels of the products of the adsorption of InMe3 on bare silicides and aluminides, changing the compound"], "slab": "The slab was cut from the bulk crystal, with 4 atomic layers. The lowest 2 are held at the bulk's places. Here its cell has 32 Ti, 64 Si, In, 3 C and 9 H in all, on 1.57 nm², which makes 0.64 of the added species per nm². This four-layer slab takes a slight (2×1) distortion, which is calculated and not a measured one. The clean face is metastable, as a rearranged form of a slab of 96 atoms lies about 1.1 eV lower in r²SCAN+rVV10.", "definition": "A binding energy is the energy that takes one electron out of that atom's core shell, with the other electrons relaxed and the nuclei held, as in the main line of an X-ray photoelectron spectrum (XPS). It counts from the Fermi level. For a shift from a gas, the clean face's work function is added. A shift is this line less the other, so that a positive one is a higher binding energy. Its initial-state part is the change in the depth of the shell's Kohn–Sham level without a hole, and its final-state part is the rest, which is negative where the hole is better screened. Satellites, multiplets and vibrations are left out.", "method": "Plane-wave PAW DFT in VASP 6.6.1, in r²SCAN, RPBE and PBEsol, all on that one structure, with a cutoff of 450 eV, real-space projectors, Gaussian smearing of 0.15 eV, a Γ-centred 3×3 mesh, and the Coulomb kernel cut off across the vacuum. The PAW files are Ti_sv, Si_GW, In_d, C and H. Each energy is the difference of two self-consistent total energies, with and without the hole (ΔSCF). The hole is spherical and has no spin, and the rest of the core is frozen. The runs have no spin. The electron goes to the Fermi level. Our own classical correction, for a charge and its mirror image with the calculated dipole, takes out the repulsion of the hole's periodic images. Charges are Bader's, from critic2, and count the hole's own. They're only a rough guide to a shift, since a hole makes its atom's basin swell, and the border between two atoms of one element moves easily. So a species' gain of Bader electrons overstates what the hole draws from the slab, most of all where its atom is bonded to the surface. A bond here is a distance within about 0.4 Å of the sum of two covalent radii.", "scale": "The calculation gives only differences, so each functional is made to match one measured line of each element, which no shift depends on: In 3d5/2 at 443.9 eV from the Fermi level in indium (as given by the X-Ray Data Booklet); C 1s at 290.84 eV in CH4 gas (as given by Wang and Chong, 2025); Ti 2p3/2 at 453.8 eV from the Fermi level in titanium (as given by the X-Ray Data Booklet); Si 2p3/2 at 107.1 eV in SiH4 gas (our estimate from the 107.3 eV that Ozaki et al., 2016 give for Si 2p, which we take for the doublet's centre).", "known_errors": "Our lab check was on faces of metals, clean and with atoms or small molecules. r²SCAN missed 19 measured shifts of the substrate's own top atoms by 0.07 eV on average, or 20% of their mean size (RPBE by 0.06 eV and PBEsol by 0.06 eV), and by 0.1 at most, and had the right sign in 15 of the 15 of 0.2 eV or more. It missed 34 binding energies by 0.20 eV on average, or 0.05% (RPBE by 0.26 eV and PBEsol by 0.27 eV), and by 0.7 at most. In a change of those from one species or surface to another it missed by 0.29 eV, or 23% of the changes' mean size. That met our own marks. It had no case like this one, with such a species on this sort of substrate, so these values' errors may be larger. The scale of In and Ti is set in a metallic crystal, and carries over to other materials less well. On such scales r²SCAN's binding energies of gases were off from measurements by -0.1 to +0.1 eV for Sn, -1.2 to -0.3 eV for Ti, -1.1 to -0.3 eV for Cr, +0.3 to +0.4 eV for Fe and +0.2 to +0.9 eV for Co (at most 0.3%), and no other element was tested. A distance between such a line and another element's has that error too, and shifts between like compounds should be surer. On the molecules by which we chose the PAW files, r²SCAN's shifts differed on average from those of all-electron PySCF, whose whole core relaxes, by 0.04 eV for In (2%; 3 molecules; 0.08 eV in the final-state part alone), 0.05 eV for C (1%; 10 molecules; 0.03 eV in the final-state part alone), 0.09 eV for Ti (3%; 3 molecules; 0.10 eV in the final-state part alone) and 0.18 eV for Si (7%; 6 molecules; 0.11 eV in the final-state part alone). In tests on Al, Cu or Ru, a line moved by 0.02 eV on average and 0.07 at most with the holes twice as far apart, at the same coverage (6 holes, in PBEsol); by 0.01 eV on average and 0.02 at most with a finer k-mesh (6 holes, in PBEsol); by 0.04 eV on average and 0.14 at most with a cutoff of 600 eV and exact projectors (6 holes, in r²SCAN). At the top of a tall species the holes' distance moved one by 0.11 eV. No thicker slab of a metal was tested. No shift of a surface species from a free molecule was checked against measurements, and such a one also has the error of the face's vacuum level. The lines are for this coverage, and include the field of the species in the other cells. In three PBEsol tests outside metals, a quarter of the coverage moved a line by 0.14 to 0.37 eV, or 14 to 27% of the species' change to the vacuum level. A line also depends on its structure: bonds 0.02 Å shorter moved one molecule's Hf 4f by 0.22 eV.", "substrate": {"about": "Its own lines are of a hole in a supercell of 108 atoms of the bulk crystal, at the slab's calculated lattice. The scales' crystals have lattices of their own, so even a pure metal's line can differ a little from the one that sets its scale.", "binding_energy_eV": {"Ti 2p3/2": {"r²SCAN": 453.35, "RPBE": 453.39, "PBEsol": 453.36}, "Si 2p3/2": {"r²SCAN": 98.97, "RPBE": 99.08, "PBEsol": 99.16}}, "clean_face's_work_function_eV": {"r²SCAN": 3.76, "RPBE": 3.66, "PBEsol": 3.84}, "work_function_with_the_species_in_r²SCAN_eV": 3.62}, "lines": [{"line": "In 3d5/2", "atom": "In1", "which_is": "In in C2H6In, bonded to 2 C, and to 2 Si and 2 Ti of the surface", "atoms_like_it_with_itself": 1, "bond_lengths_ang": {"C": [2.16, 2.28], "surface Si": [2.63, 2.65], "surface Ti": [2.97, 3.29]}, "height_over_the_clean_face's_outermost_heavy_atom_ang": 2.0, "binding_energy_eV": {"r²SCAN": 444.13, "RPBE": 444.13, "PBEsol": 444.15}, "shifts": [{"from": "free InMe3's In bonded to 3 C", "eV": {"r²SCAN": -2.6, "RPBE": -2.61, "PBEsol": -2.51}, "initial-state_part_in_r²SCAN_eV": 0.41, "final-state_part_in_r²SCAN_eV": -3.01}], "in_r²SCAN": {"bader_charge_without_and_with_the_hole_e": [0.71, 0.74], "species'_gain_of_bader_electrons_with_the_hole": 0.92, "correction_for_the_hole's_images_already_included_eV": -0.01}}, {"line": "C 1s", "atom": "C2", "which_is": "C in CH3, bonded to 3 H, and to Si of the surface", "atoms_like_it_with_itself": 1, "bond_lengths_ang": {"H": [1.09, 1.1, 1.11], "surface Si": [1.94]}, "height_over_the_clean_face's_outermost_heavy_atom_ang": 2.0, "binding_energy_eV": {"r²SCAN": 284.16, "RPBE": 284.16, "PBEsol": 284.18}, "shifts": [{"from": "free InMe3's C bonded to 3 H and In", "eV": {"r²SCAN": -1.43, "RPBE": -1.51, "PBEsol": -1.45}, "initial-state_part_in_r²SCAN_eV": 0.86, "final-state_part_in_r²SCAN_eV": -2.29}], "in_r²SCAN": {"bader_charge_without_and_with_the_hole_e": [-0.65, -1.35], "species'_gain_of_bader_electrons_with_the_hole": 0.47, "correction_for_the_hole's_images_already_included_eV": -0.01}}, {"line": "C 1s", "atom": "C3", "which_is": "C in C2H6In, bonded to 3 H and In, and to Ti of the surface", "atoms_like_it_with_itself": 1, "bond_lengths_ang": {"H": [1.09, 1.09, 1.11], "In": [2.28], "surface Ti": [2.46]}, "height_over_the_clean_face's_outermost_heavy_atom_ang": 2.5, "binding_energy_eV": {"r²SCAN": 283.94, "RPBE": 283.95, "PBEsol": 284.02}, "shifts": [{"from": "free InMe3's C bonded to 3 H and In", "eV": {"r²SCAN": -1.65, "RPBE": -1.72, "PBEsol": -1.61}, "initial-state_part_in_r²SCAN_eV": 0.85, "final-state_part_in_r²SCAN_eV": -2.5}], "in_r²SCAN": {"bader_charge_without_and_with_the_hole_e": [-0.46, -1.24], "species'_gain_of_bader_electrons_with_the_hole": 0.57, "correction_for_the_hole's_images_already_included_eV": -0.02}}, {"line": "C 1s", "atom": "C4", "which_is": "C in C2H6In, bonded to 3 H and In", "atoms_like_it_with_itself": 1, "bond_lengths_ang": {"H": [1.09, 1.09, 1.09], "In": [2.16]}, "height_over_the_clean_face's_outermost_heavy_atom_ang": 4.0, "binding_energy_eV": {"r²SCAN": 284.12, "RPBE": 284.14, "PBEsol": 284.18}, "shifts": [{"from": "free InMe3's C bonded to 3 H and In", "eV": {"r²SCAN": -1.47, "RPBE": -1.53, "PBEsol": -1.45}, "initial-state_part_in_r²SCAN_eV": 0.53, "final-state_part_in_r²SCAN_eV": -2.0}], "in_r²SCAN": {"bader_charge_without_and_with_the_hole_e": [-0.36, -1.19], "species'_gain_of_bader_electrons_with_the_hole": 0.7, "correction_for_the_hole's_images_already_included_eV": -0.08}}, {"line": "Ti 2p3/2", "atom": "Ti5", "which_is": "surface Ti bonded to H and 8 Si, and to C and In of the species", "atoms_like_it_with_itself": 1, "bond_lengths_ang": {"H": [2.12], "Si": "2.57 to 3.07", "species C": [2.46], "species In": [2.97]}, "height_over_the_clean_face's_outermost_heavy_atom_ang": 0.0, "binding_energy_eV": {"r²SCAN": 454.04, "RPBE": 454.02, "PBEsol": 454.0}, "shifts": [{"from": "the substrate's own line", "eV": {"r²SCAN": 0.68, "RPBE": 0.63, "PBEsol": 0.64}, "initial-state_part_in_r²SCAN_eV": 1.07, "final-state_part_in_r²SCAN_eV": -0.39}], "in_r²SCAN": {"bader_charge_without_and_with_the_hole_e": [1.3, 0.9], "correction_for_the_hole's_images_already_included_eV": 0.0}}, {"line": "Si 2p3/2", "atom": "Si6", "which_is": "surface Si bonded to 2 Si and 4 Ti, and to C of the species", "atoms_like_it_with_itself": 1, "bond_lengths_ang": {"Si": [2.47, 2.53], "Ti": [2.68, 2.72, 2.83, 2.91], "species C": [1.94]}, "height_over_the_clean_face's_outermost_heavy_atom_ang": 0.2, "binding_energy_eV": {"r²SCAN": 99.33, "RPBE": 99.42, "PBEsol": 99.51}, "shifts": [{"from": "the substrate's own line", "eV": {"r²SCAN": 0.36, "RPBE": 0.34, "PBEsol": 0.35}, "initial-state_part_in_r²SCAN_eV": 0.3, "final-state_part_in_r²SCAN_eV": 0.06}], "in_r²SCAN": {"bader_charge_without_and_with_the_hole_e": [0.21, -0.53], "correction_for_the_hole's_images_already_included_eV": 0.0}}, {"line": "Ti 2p3/2", "atom": "Ti7", "which_is": "surface Ti bonded to 8 Si, and to In of the species", "atoms_like_it_with_itself": 1, "bond_lengths_ang": {"Si": "2.50 to 2.95", "species In": [3.29]}, "height_over_the_clean_face's_outermost_heavy_atom_ang": -0.1, "binding_energy_eV": {"r²SCAN": 453.83, "RPBE": 453.84, "PBEsol": 453.82}, "shifts": [{"from": "the substrate's own line", "eV": {"r²SCAN": 0.48, "RPBE": 0.44, "PBEsol": 0.46}, "initial-state_part_in_r²SCAN_eV": 0.88, "final-state_part_in_r²SCAN_eV": -0.4}], "in_r²SCAN": {"bader_charge_without_and_with_the_hole_e": [1.21, 0.8], "correction_for_the_hole's_images_already_included_eV": 0.0}}, {"line": "Si 2p3/2", "atom": "Si8", "which_is": "surface Si bonded to 2 Si and 4 Ti, and to In of the species", "atoms_like_it_with_itself": 2, "bond_lengths_ang": {"Si": [2.53, 2.54], "Ti": [2.54, 2.6, 2.92, 2.95], "species In": [2.63]}, "height_over_the_clean_face's_outermost_heavy_atom_ang": 0.0, "binding_energy_eV": {"r²SCAN": 99.01, "RPBE": 99.12, "PBEsol": 99.23}, "shifts": [{"from": "the substrate's own line", "eV": {"r²SCAN": 0.03, "RPBE": 0.04, "PBEsol": 0.08}, "initial-state_part_in_r²SCAN_eV": 0.12, "final-state_part_in_r²SCAN_eV": -0.09}], "in_r²SCAN": {"bader_charge_without_and_with_the_hole_e": [-0.64, -1.17], "range_of_the_like_atoms'_initial-state_shifts_from_this_one_eV": [0.0, 0.09], "correction_for_the_hole's_images_already_included_eV": 0.0}}], "agreement_of_the_functionals": {"shifts_whose_sign_they_agree_on": 7, "shifts_whose_sign_they_disagree_on": 0, "other_shifts_within_0.1_eV_of_zero_in_one_or_more": 1, "their_mean_span": "0.06 eV, or 6% of the shifts' mean size"}, "clean_face's_top_atoms'_binding_energies_in_r²SCAN_eV": ["Si bonded to 2 Si and 4 Ti, 0.1 Å deep: 99.04", "Ti bonded to 8 Si, 0.1 Å deep: 453.74", "Ti bonded to 10 Si, 2.2 Å deep: 453.35", "Ti bonded to 10 Si, 2.1 Å deep: 453.68", "Si bonded to 2 Si and 5 Ti, 2.2 Å deep: 99.11"], "structure": {"about": "In Å, with z along the outward normal. The atoms with lines are numbered, and the rest of the species and the slab's nearest atoms follow.", "cell_ang": [[12.547, 0.0, 0.0], [-1.763, 12.492, 0.0], [0.0, 0.0, 22.0]], "atoms": ["In1 0.00 0.00 0.00", "C2 2.81 2.43 -0.04", "C3 -0.75 -2.10 0.45", "C4 0.24 0.90 1.95", "Ti5 -0.47 -2.16 -1.99", "Si6 3.21 1.86 -1.85", "Ti7 0.47 2.48 -2.11", "Si8 1.71 -0.17 -2.00", "H 1.78 2.81 0.10", "H 2.93 1.58 0.65", "H 3.45 3.24 0.30", "H 0.24 1.98 1.89", "H 1.18 0.56 2.40", "H -0.59 0.57 2.57", "H -0.87 -3.05 -0.11", "H -0.02 -2.36 1.22", "H -1.71 -1.92 0.92", "Si 5.66 1.74 -2.11", "Si 0.97 1.16 -4.18", "Ti 1.81 -1.37 -4.23", "Si 0.02 3.81 -4.23", "Si 2.43 -2.60 -2.08", "Si -0.91 -0.81 -4.13", "Si -0.31 4.95 -2.10", "Si 0.34 -4.62 -2.13", "Ti 4.27 -0.58 -2.16", "Si 0.02 -3.42 -4.22", "Si -1.67 0.66 -1.94", "Si 3.58 0.72 -4.24", "Ti 2.71 3.29 -4.11", "Si -2.20 -4.50 -2.15", "Si -3.20 -1.43 -2.14", "Ti 4.91 4.20 -2.13", "Si -2.41 3.02 -2.10", "Si 2.20 4.87 -2.17", "Ti -1.76 1.75 -4.24", "Ti -2.68 -2.94 -4.18", "Si 5.41 2.84 -4.25"]}, "run_times": ["the ground state of a slab in VASP, in PBEsol and then RPBE and then r²SCAN (109 atoms): 4,382 s on 16 vCPUs (AMD EPYC).", "a core hole of a slab in VASP, in PBEsol and then RPBE and then r²SCAN, 8 runs (109 atoms): 2,525 to 4,697 s each on 16 vCPUs (AMD EPYC, Intel Xeon)."]}